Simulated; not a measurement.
{"formula": "LiBaCeTe3", "space_group": "Cmcm", "property": "band gap", "method": {"name": "HSE06, without phonons or spin–orbit coupling", "program": "dft", "known_error": "We have no test on such magnets, and in our tests on 44 magnetic insulators of 3d metals HSE06 missed the measured gap by 0.7 eV on average."}, "notes": ["Whether the gap is direct is judged in the zone of the magnetic cell, which is twice as large as the crystal's primitive cell and folds its bands.", "Spin–orbit coupling, which is left out, splits a partly filled f shell, and may change this gap markedly.", "The remaining notes are on the crystal's structure and ground state.", "r²SCAN leaves the 4f electron of trivalent Ce at the Fermi level, which can make an insulator a metal. A partly filled 4f shell has several states in r²SCAN, and a calculation can end in one that is up to 0.1 eV per atom above the lowest.", "r²SCAN+rVV10 can choose the wrong magnetic order, or give one to a crystal that really has none."], "values": {"band_gap_eV": 1.76, "gap_type": "indirect", "least_direct_gap_eV": 1.96, "band_gap_with_spin_orbit_eV": null}, "structure": {"cell": {"a": 4.629, "b": 14.901, "c": 11.8}, "sites": [["Li", "4c", 0, 0.4724, 0.25], ["Ba", "4c", 0, 0.75, 0.25], ["Ce", "4a", 0, 0, 0], ["Te", "4c", 0, 0.0757, 0.25], ["Te", "8f", 0, 0.3604, 0.0641]], "relaxed_in": "r²SCAN+rVV10", "starting_structure": "a calculated one from the Open Quantum Materials Database"}, "ground_state": {"method": "r²SCAN+rVV10", "program": "dft", "energy_above_hull_meV_per_atom": 0, "band_gap_eV": 0.78, "band_gap_with_spin_orbit_eV": 0.72, "magnetic_order": "antiferromagnetic"}, "notes_on_the_results": {"notes": ["HSE06 with spin–orbit coupling isn't set up here for magnets. The change that the coupling makes in r²SCAN+rVV10 would leave a gap of 1.70 eV, but what it does to this partly filled shell there needn't hold in HSE06."]}, "run_times": {"this_property": ["HSE06 single point with band energies (24 atoms, 12 k-points, bands at 6 k-points, spin-polarised): 21 min on 32 vCPUs (Intel Xeon)."]}}